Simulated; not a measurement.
{"formula": "FeTiO3", "space_group": "P1", "property": "the formation energy and the cohesive energy", "method": {"name": "the RPA on formation and cohesion, starting from the crystal as relaxed in r²SCAN+U (U = 2.5 eV on Fe and 1.4 eV on Ti)", "program": "VASP 6.6.1", "as_run": ["VASP calculated the energy by the RPA, with exact exchange, on r²SCAN's orbitals, for the structure that r²SCAN+U relaxed, and moved no atom."], "by_quantity": ["formation energy: RPA; from ferromagnetic bcc Fe, hcp Ti and O₂ molecules", "cohesive energy: RPA"], "in_general": "Exact exchange plus correlation in the random-phase approximation (RPA), on r²SCAN's orbitals, for the relaxed crystal, its elements and most free atoms, without vibrations. It takes metals and magnets. In our tests it missed 41 measured formation enthalpies by 0.05 eV per atom on average, and r²SCAN by 0.07. Twelve light insulators' cohesive energies were 0.1 to 0.4 eV per atom below the measurements in Goldzak et al. (2022). VASP gives the exchange and correlation energies. In a second check, our DFT code repeats them for the crystal and most elements, but no free atom. Our own scripts combine and extrapolate runs with several cutoffs, k-meshes, boxes and frozen cores.", "caveats": ["In our tests on six magnetic compounds with O, S or F and no f element, VASP's RPA missed the measured formation enthalpies by 0.05 eV per atom on average (r²SCAN by 0.08), and bound NiO 0.12 too weakly.", "The error is judged from the changes with the k-mesh and from tests against a second program. The cohesive energy's error also has an allowance for the free atoms, which is largest, and partly a guess, for an open d shell. Both errors leave out the RPA's own error.", "The RPA's orbitals, r²SCAN's and not PBEsol's, were chosen here partly because they matched measured energies and volumes slightly better, in tests that may have included this crystal."]}, "notes": ["VASP calculated the energy by the RPA, with exact exchange, on r²SCAN's orbitals, for the structure that r²SCAN+U relaxed, and moved no atom.", "In our tests on six magnetic compounds with O, S or F and no f element, VASP's RPA missed the measured formation enthalpies by 0.05 eV per atom on average (r²SCAN by 0.08), and bound NiO 0.12 too weakly. Our DFT code's RPA bound NiO and MnO 0.03 and 0.09 more weakly than VASP's did, so a formation energy's error allows 0.03 eV for each μB.", "The error is judged from the changes with the k-mesh and from tests against a second program. The cohesive energy's error also has an allowance for the free atoms, which is largest, and partly a guess, for an open d shell. Both errors leave out the RPA's own error. The calculations went as far as 24 k-points for FeTiO₃, with reduced cutoffs on the finest mesh."], "structure": {"cell": {"a": 5.078, "b": 5.108, "c": 5.515, "alpha": 116.76, "beta": 90.01, "gamma": 119.75}, "sites": [["Fe", "1a", 0, 0, 0], ["Fe", "1a", 0.2949, 0.5789, 0.8706], ["Ti", "1a", 0.501, 0.9979, 0.497], ["Ti", "1a", 0.7912, 0.5811, 0.374], ["O", "1a", 0.0818, 0.7764, 0.1919], ["O", "1a", 0.2027, 0.8017, 0.6663], ["O", "1a", 0.426, 0.5145, 0.2059], ["O", "1a", 0.585, 0.4562, 0.6677], ["O", "1a", 0.6946, 0.1242, 0.2058], ["O", "1a", 0.8633, 0.0686, 0.6753]], "relaxed_in": "r²SCAN+U (U = 2.5 eV on Fe and 1.4 eV on Ti)", "starting_structure": "a measured one from the Crystallography Open Database"}, "values": {"formation_energy_by_the_RPA_in_eV_per_atom": "-2.51 (from ferromagnetic bcc Fe, hcp Ti and O₂ molecules)", "cohesive_energy_by_the_RPA_in_eV_per_atom": 5.74}, "notes_on_the_results": {"notes": ["Formation energy by the RPA: −2.51 ± 0.04 eV per atom, from ferromagnetic bcc Fe (space group Im-3m), hcp Ti (space group P6_3/mmc) and O₂ molecules, whose energies were found beforehand. r²SCAN makes the moments of metallic Fe too large, so the magnetic part of its energy is the RPA's on PBEsol's orbitals, which in VASP raises the metal's energy by 0.03 eV for each Fe atom. Solid Fe and Ti are as r²SCAN+rVV10 relaxed them.", "r²SCAN+U itself gives a formation energy of −2.593 eV per atom, from Fe's fitted energy, Ti's fitted energy and O₂'s fitted energy.", "Cohesive energy by the RPA: 5.74 ± 0.18 eV per atom, from free atoms, without zero-point motion. For comparison, it gives 4.2 ± 0.6 for ferromagnetic bcc Fe, 4.6 ± 0.6 for hcp Ti and 2.46 for O₂ molecules, in eV per atom.", "On the same structure as the RPA, exact exchange alone gives 2.9 eV per atom.", "FeTiO₃ was run with spin, in the magnetic order that it was relaxed in, and r²SCAN's orbitals give it up to 3.6 μB on an atom."], "on_the_method": {"uncertainty_of_the_calculation": {"formation energy": "0.04 eV per atom", "cohesive energy": "0.18 eV per atom"}}}, "run_times": {"this_calculation": ["Choice of k-meshes: 4 s on 4 vCPUs (AMD EPYC).", "VASP, r²SCAN ground state, 2 runs (20 atoms, spin-polarised): 78 s (4 k-points) and 1.7 h (6×6×6 k-mesh) on 16 vCPUs (AMD EPYC).", "VASP, RPA@r²SCAN total energy with its ground state (20 atoms, 4 k-points, 540 eV cutoff, all bands, 360 eV response cutoff, spin-polarised): 4.9 h on 32 vCPUs (AMD EPYC).", "VASP, RPA@r²SCAN total energy at reduced cutoffs with its ground state, 3 runs (20 atoms, 400 eV cutoff, bands to 220 eV, 150 eV response cutoff, spin-polarised): from 16 min (4 k-points) to 4.8 h (24 k-points) on 32 vCPUs, summing to 5.9 h.", "Together these used 376 vCPU-hours."]}}